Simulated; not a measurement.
{"formula": "Au5ZnSb", "space_group": "P4/mmm", "property": "Mössbauer parameters", "of": {"nucleus": "197Au"}, "method": {"name": "r²SCAN", "program": "dft", "known_error": "Those of linear gold(I) were 11 to 38% too small, and those of square-planar gold(III) up to 1.9 mm/s off, most of all where the measured one is near zero."}, "notes": ["Spin–orbit coupling is left out, which can move the gradients at and beside Au and Sb. In our tests it moved some heavy elements' by next to nothing, and Bi's in Bi₂Se₃ by over half."], "values": {"sites": {"Au1": {"isomer_shift_mm_per_s": null, "quadrupole_splitting_mm_per_s": -0.94, "Vzz_1e21_V_per_m2": -8.9, "asymmetry": 0, "Vzz_axis": "along c"}, "Au2": {"isomer_shift_mm_per_s": null, "quadrupole_splitting_mm_per_s": 0.64, "Vzz_1e21_V_per_m2": 5.91, "asymmetry": 0.29, "Vzz_axis": "along c"}}}, "structure": {"cell": {"a": 4.035, "c": 8.278}, "sites": [["Au", "1a", 0, 0, 0], ["Au", "4i", 0, 0.5, 0.2472], ["Zn", "1c", 0.5, 0.5, 0], ["Sb", "1b", 0, 0, 0.5]], "relaxed_in": "r²SCAN", "starting_structure": "a calculated one from the Alexandria database"}, "ground_state": {"method": "r²SCAN", "program": "dft", "energy_above_hull_meV_per_atom": 79, "magnetic_order": "none"}, "notes_on_the_results": {"notes": ["The parameters are for atoms at rest. Velocities are for the γ ray of 77.3 keV. The splitting has the sign of eQVzz, for the ground level's tabulated quadrupole moment Q of +547 mb (Stone, IAEA, INDC(NDS)-0833, 2021). A site's number counts its element's sites in the structure's order.", "At Au1 the isomer shift comes out as +0.48 mm/s.", "At Au2 the isomer shift comes out as +0.94 mm/s.", "By Löwdin's projections in the DFT code, Au1's d orbitals hold 9.77 electrons, and dxy + dx²−y² − (dxz + dyz)/2 − dz² is +0.01, with z along the axis of Vzz; Au2's d orbitals hold 9.73 electrons, and dxy + dx²−y² − (dxz + dyz)/2 − dz² is +0.01, with z along the axis of Vzz. These counts move charge from anions to cations, so they compare only between sites with like neighbours, and to about 0.03 electron. A positive imbalance makes Vzz more positive, but uneven p orbitals, which aren't counted, often outweigh it.", "The isomer shift is against a source in Pt, from the density at the nucleus by a straight line that is fitted to the measured shifts of 12 sites. It misses those by nearly a fifth of their range, so the shift isn't given as a value."]}, "run_times": {"this_property": ["r²SCAN single point with electric field gradients (7 atoms, 2,800 k-points): 76 s on 4 vCPUs (Intel Xeon).", "r²SCAN single point with electric field gradients on a coarser k-mesh as a check (7 atoms, 1,352 k-points): 20 s on 4 vCPUs (Intel Xeon).", "r²SCAN single point (7 atoms, 648 k-points): 16 s on 4 vCPUs (AMD EPYC).", "Together these used 7.5 vCPU-minutes."]}}